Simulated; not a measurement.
{"formula": "Rb8ThO6", "space_group": "R-3", "property": "relaxed structure and formation energy", "method": {"name": "r²SCAN+rVV10", "program": "our DFT code"}, "notes": ["A learned potential took the relaxation's first steps, and DFT finished it. No distortion of lower symmetry was looked for, except any that an order of spins or orbitals brings, so the crystal may be unstable against one.", "The values with spin–orbit coupling rest on a further run, with no atom moved. All the others leave it out. In our tests on ThN and ThTe, the coupling raised the formation energy by 0.01 eV per atom in our DFT code, but by 0.06 and 0.03 in VASP.", "The hull is built from a list of measured and predicted phases of these elements, in the same method. Most of those were relaxed by a learned potential and then loosely by DFT, which in a few left the potential's cell as it was.", "In our tests the cohesive energies of Th to Cm missed by up to 1 eV per atom.", "A label such as Rb1 counts that element's sites, in the structure's order.", "The formation energy is relative to bcc Rb, fcc Th and O₂ molecules.", "Our list of phases has no other structure of this formula, so none was compared.", "Thorium has no stable isotope, so this crystal is radioactive.", "The gap in r²SCAN+rVV10 is typically 20 to 30% too narrow, by our tests.", "With spin–orbit coupling a gap in r²SCAN+rVV10 is usually too narrow, so it needn't be nearer the real one than the gap without."], "caution": "Some of these results are doubtful; see the notes after them.", "structure": {"cell": {"a": 7.286, "c": 21.503}, "sites": [["Rb", "6c", 0, 0, 0.3383], ["Rb", "18f", 0.0221, 0.3832, 0.8862], ["Th", "3a", 0, 0, 0], ["O", "18f", -0.014, 0.7247, 0.9355]], "relaxed_in": "r²SCAN+rVV10", "before_relaxation": {"source": "a calculated one from the Alexandria database", "space_group": "R-3", "cell": {"a": 7.115, "c": 29.418}, "sites": [["Rb", "6c", 0, 0, 0.3334], ["Rb", "18f", 0.0003, 0.3538, 0.9063], ["Th", "3a", 0, 0, 0], ["O", "18f", 0.0001, 0.7307, 0.951]]}}, "values": {"formation_energy_eV_per_atom": -1.748, "energy_above_hull_meV_per_atom": 43, "cohesive_energy_eV_per_atom": 3.75, "band_gap_eV": 2.22, "gap_is_direct": true, "least_direct_gap_eV": 2.22, "density_g_per_cm3": 5.1, "volume_Å3_per_atom": 21.97, "magnetic_order": "none", "formation_energy_with_spin_orbit_eV_per_atom": -1.749, "band_gap_with_spin_orbit_eV": 2.07, "least_direct_gap_with_spin_orbit_eV": 2.07, "dimensions_of_bonding": 3, "is_polar": false, "nearest_neighbours_Å": {"Th–O": 2.4, "Rb–O": 2.64}, "neighbours": {"Rb1": "6 O (3 at 2.92 and 3 at 3.14 Å)", "Rb2": "4 O (3 at 2.64 to 2.84 and 1 at 3.34 Å) and 5 Rb at 3.33 to 3.42 Å [1 more O at 3.91 Å]", "Th": "6 O at 2.40 Å [ThO₆ octahedron]", "O": "1 Th at 2.40 Å and 6 Rb at 2.64 to 3.34 Å"}, "shortest_distances_of_other_pairs_Å": {"Rb–Th": 3.65}, "lowest_mixture_of_other_formulas": [{"formula": "Rb2O", "space_group": "Fm-3m", "share_of_atoms": 0.6, "formation_energy_eV_per_atom": -1.123, "structure_is_from": "the Materials Project"}, {"formula": "Rb2ThO3", "space_group": "C2/m", "share_of_atoms": 0.4, "formation_energy_eV_per_atom": -2.795, "structure_is_by_analogy": true}], "energy_above_that_mixture_meV_per_atom": 43}, "notes_on_the_results": {"notes": ["The crystal's relaxation moved far from the starting structure.", "The crystal's strongest bonds, judged by their lengths, formed layers before its relaxation, and now form a three-dimensional network. A bond that joins them, Rb–O, has shortened from 5.62 to 3.34 Å.", "No moments survive from a start with parallel spins.", "The band gap is direct, at Γ."], "on_the_method": {"known_error": "On compounds with a large volume per atom in our tests, it missed measured formation enthalpies by 0.06 eV per atom and volumes by 1.7% on average. Its competing phases and elements may have used any of our builds. Put on one zero, their energies agreed within 0.13 meV per atom in nine of ten, but about one magnetic run in fifty ended in another state."}}, "run_times": {"relaxation_and_ground_state": ["The learned potential PET-MAD, first guess at the structure, which DFT may not use (15 atoms): 12 s on 4 vCPUs (AMD EPYC).", "Our DFT code, r²SCAN+rVV10 single point, 2 runs (15 atoms, 25 k-points): 16 s and 35 s (spin-polarised) on 4 vCPUs (Intel Xeon).", "Our DFT code, r²SCAN+rVV10 single point (15 atoms, 5×5×5 k-mesh): 10 s on 16 vCPUs (Intel Xeon).", "Our DFT code, r²SCAN+rVV10 relaxation, 2 runs (15 atoms): 7 s (32 k-points, 2 steps) and 25 s (81 k-points, 13 steps) on 16 vCPUs (Intel Xeon).", "Our DFT code, r²SCAN+rVV10 single point with band energies (15 atoms, 32 k-points, bands at 50 k-points): 12 s on 16 vCPUs (Intel Xeon).", "Our DFT code, r²SCAN+rVV10 single point with band energies (15 atoms, 32 k-points, bands at 3 k-points): 24 s on 4 vCPUs (Intel Xeon).", "Our DFT code, r²SCAN+rVV10+SOC single point with band energies, 2 runs (15 atoms, 25 k-points): 9 s (bands at 8 k-points) and 10 s (with a search for the band edges over many further k-points) on 16 vCPUs (Intel Xeon).", "Together these used 25 vCPU-minutes."]}}